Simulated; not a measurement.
{"formula": "NiPt6Sb", "space_group": "Fmmm", "property": "Bader charges", "method": {"name": "r²SCAN, with Bader's analysis of the density", "program": "our DFT code", "known_error": "In our tests on over 100 crystals, our DFT code's and VASP's mean charges of an element differed by 0.01 e in the median, and by about 0.3 e at most, in perchlorates, where our DFT code's match a calculation with all the electrons."}, "notes": ["Sites are numbered by element in the order of the structure's list, and are given only where an element's atoms differ by 0.05 e or more.", "A Bader charge is not an oxidation state: in a salt it's usually smaller, and in an alloy it also counts how the atoms share the space.", "Our own script averages the atoms' charges, and gives any maximum of the density on a bond between two like atoms of a non-metal or metalloid to those atoms.", "Electrons between the atoms, as in an electride, count as an atom's unless the density has a maximum there.", "The values leave out spin–orbit coupling.", "The remaining notes are on the crystal's structure and ground state.", "r²SCAN can give a metal moments that are too large, or that the real one lacks, and can choose the wrong order."], "caution": "The crystal's structure or ground state is in some doubt; see the notes after the results.", "structure": {"cell": {"a": 5.541, "b": 7.664, "c": 11.595}, "sites": [["Ni", "4a", 0, 0, 0], ["Pt", "8i", 0, 0, 0.2437], ["Pt", "16j", 0.25, 0.25, 0.122], ["Sb", "4b", 0, 0, 0.5]], "relaxed_in": "r²SCAN", "starting_structure": "a calculated one from the Alexandria database"}, "values": {"mean_charges_e": {"Ni": 0.41, "Pt": -0.24, "Sb": 1.02}, "charges_of_unlike_sites_e": {"Pt1": -0.14, "Pt2": -0.29}, "mean_basin_volumes_Å3": {"Ni": 10.5, "Pt": 16.3, "Sb": 14.6}}, "ground_state": {"method": "r²SCAN", "program": "our DFT code", "energy_above_hull_meV_per_atom": 81, "magnetic_order": "ferromagnetic", "kind_of_order_is_decided_in_this_method": false}, "notes_on_the_results": {"notes": ["The remaining notes are on the crystal's structure and ground state.", "The magnetic order is undecided, since the lowest states are too close to rank with confidence.", "A non-collinear magnetic order, of which none was calculated, is likely to be lower."]}, "run_times": {"this_property": ["Our DFT code, r²SCAN single point with Bader charges (8 atoms, 1,152 k-points, spin-polarised): 75 s on 16 vCPUs (AMD EPYC)."]}}